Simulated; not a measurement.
{"fragment": "Rh(hfac)(CO)", "formula": "RhC6HO3F6", "abbreviations": {"hfac": "hexafluoroacetylacetonate, C5HO2F6"}, "face": "Rh(100)", "about": "Part of a network of reactions for the thermal atomic layer deposition of Rh on itself. The slab was cut from the crystal at rev-vdW-DF2's lattice (a = 3.811 Å), and is 7.6 Å thick, with its lowest 60% of atoms held. In rev-vdW-DF2 its surface energy is 14% above that of the lowest face that was tried, (111). In rev-vdW-DF2's tests of this slab with Cl, CO and an adatom, a finer k-mesh than the energies' moved an energy of adsorption by up to 0.01 eV (0.6%), a wider cell (where the site was the same) by 0.007 eV (0.4%), and more held layers by 0.02 eV (1.1%), where the percentages are of those energies' mean size.", "method": "Plane-wave PAW DFT. rev-vdW-DF2 made the structures and vibrations, from starts that learned potentials proposed, and r²SCAN+rVV10, optB88-vdW and RPBE are single points on those structures. optB88-vdW is close kin to rev-vdW-DF2, so their agreement shows little, and RPBE has no dispersion, so it binds large fragments too weakly. A star marks what is adsorbed. Each fragment is alone in its cell on a clean face, where a film that grows is crowded and rough. Energies are electronic, with no zero-point energy unless they say so. The slab is Rh125, with its lowest 75 atoms held, in a cell of 1.82 nm² by 25 Å, with a dipole correction. Its k-mesh is 2×2 shifted for structures and 3×3 shifted for energies, which are extrapolated from a Gaussian smearing of 0.2 eV. Each energy had a search for lower electronic states. rev-vdW-DF2's also tested for a magnet, and the other methods have spin only where it found one. Free molecules and solids were relaxed in rev-vdW-DF2 too, in cells and meshes of their own, and each method has one cutoff for them and the slab. Atoms count as bonded within 1.22 times the sum of their covalent radii plus 0.1 Å, and hollows of different stacking aren't told apart. Wavenumbers are with the slab held still, so by the reduced mass the stretch of a bond to one of its atoms is too low, by up to about half where that atom is much the lighter.", "search": "The learned potential PET-MAD relaxed 112 starts, which were made by docking it at random sites. It then tried 96 changes to the lowest. Another learned potential relaxed 144 more starts. DFT relaxed 4 of the proposed structures.", "known_errors": ["Against 9 binding energies of H, O and small molecules on Ru, Rh and Ir, derived from measurements, the mean absolute error was 0.33 eV (29% of the mean size) in rev-vdW-DF2, 0.49 (43%) in r²SCAN+rVV10, 0.33 (29%) in optB88-vdW and 0.29 (25%) in RPBE. In rev-vdW-DF2, all of them were too strong. RPBE's error is mostly that of NH₃ and two alkanes, which it binds too weakly or not at all. In rev-vdW-DF2, 7 differences between them of over 0.2 eV (0.61 on average) were 25% off, and 100% had the right sign. So rev-vdW-DF2 missed our pass mark (0.2 eV and 25%, with differences under 50% off and 85% right in sign). Trends between faces are barely tested. No measured case had a halogen, a precursor or a large ligand, or was on Mo or a compound.", "In all 26 whole reactions that were checked against tabulated enthalpies (of metal halides, carbonyls and RuO₄), all four methods put the way from the gaseous precursor to the film too far uphill, by a mean 1.6 to 1.9 eV a molecule (47% to 57% of the mean size). Their spread doesn't show this error, and how it's shared among the steps is unknown.", "A random 75 early fragments were searched again, about three times as hard and from another seed. In rev-vdW-DF2 that found a state over 0.1 eV lower (3% of a mean formation energy) in 6 of them, by at most 0.8 eV. The larger ones among them had had about 50 to 65 starts on PET-MAD, where later ones have 112."], "first_starts_that_became_something_else_on_PET-MAD": {"Rh(CF3C(O)CC(CF3)O)(CO)* + H*": 7, "Rh(CF2C(O)CHC(CF3)O)(CO)* + F*": 3, "Rh(CF3C(O)CHC(CF3)(O)CO)*": 2, "Rh(CF3CF(O)CHC(CF)O)(CO)* + F*": 1, "others": 1}, "formation_energy_eV": {"reaction": "Rh(solid) + 6 CH4(g) + 3 H2O(g) + 6 HF(g) → Rh(hfac)(CO)* + 17.5 H2(g)", "rev-vdW-DF2": 9.12, "r²SCAN+rVV10": 9.42, "optB88-vdW": 8.69, "RPBE": 12.91, "range": "4.22 eV, 42% of their mean size (0.73 eV without RPBE)", "signs": "agree"}, "in_rev-vdW-DF2": {"bonded": "Rh to 4 Rh; C to 1 Rh (×3); O to 1 Rh (×2); C to 2 Rh", "bonds_to_the_slab_Å": {"Rh1–Rh(s)": [2.57, 2.62, 2.67, 2.75], "C2–Rh(s)": [1.98], "O4–Rh(s)": [2.01], "C5–Rh(s)": [2.13], "C6–Rh(s)": [2.29, 2.45], "C8–Rh(s)": [2.13], "O9–Rh(s)": [2.08]}, "own_bonds_Å": {"Rh1–C2": 1.96, "C2–O3": 1.18, "O4–C5": 1.33, "C5–C6": 1.48, "C6–C8": 1.46, "Rh1–O9": 2.15, "C8–O9": 1.36, "C8–C10": 1.53, "C10–F11": 1.36, "C10–F12": 1.36, "C10–F13": 1.35, "C5–C14": 1.54, "C14–F15": 1.36, "C14–F16": 1.36, "C14–F17": 1.35}, "bader_charge_e": -1.08, "bader_charges_e": {"Rh1": 0.31, "C2": 0.81, "O3": -1.07, "O4": -0.96, "C5": 0.61, "C6": -0.12, "C8": 0.53, "O9": -0.99, "C10": 1.75, "F11": -0.61, "F12": -0.64, "F13": -0.64, "C14": 1.74, "F15": -0.64, "F16": -0.64, "F17": -0.61}, "work_function_eV": {"clean": 5.37, "with_it": 5.65}, "d_band_centre_of_the_bonded_atoms_when_clean_eV": -1.69, "largest_move_of_a_slab_atom_Å": 0.16, "wavenumbers_cm-1": "36 47 50 57 60 64 74 93 105 115 154 166 195 206 211 226 258 302 343 350 375 379 382 402 442 448 459 492 508 546 568 603 637 680 718 765 801 885 973 1005 1057 1071 1086 1098 1160 1190 1199 1228 1360 1801 3079", "poses_and_their_eV_above_it_on_the_structures_mesh": [["Rh to 4 Rh; C to 1 Rh (×3); O to 1 Rh (×2); C to 2 Rh", 0.0], ["Rh to 4 Rh; C to 2 Rh (×2); O to 1 Rh (×2); C to 1 Rh (×2)", 0.06], ["Rh to 4 Rh; C to 1 Rh (×4); O to 2 Rh; O to 1 Rh", 0.11], ["Rh to 4 Rh; C to 1 Rh (×3); O to 1 Rh", 0.24]], "structure_Å": "Rh1 0.00 0.00 1.85; C2 1.58 -1.14 2.10; O3 2.17 -1.49 3.06; O4 -1.78 4.14 1.98; C5 -3.10 3.97 2.05; C6 -3.72 2.64 2.04; H7 -4.72 2.61 2.49; C8 -2.99 1.38 2.09; O9 -1.63 1.40 2.02; C10 -3.51 0.36 3.11; F11 -3.08 0.70 4.35; F12 -3.04 -0.89 2.86; F13 -4.86 0.30 3.14; C14 -3.73 4.96 3.05; F15 -5.09 4.89 3.07; F16 -3.39 6.24 2.79; F17 -3.30 4.68 4.31; Rh(s) -1.20 -1.33 0.01; Rh(s) -1.18 1.43 -0.01; Rh(s) 1.56 -1.34 0.14; Rh(s) 1.52 1.41 0.04; Rh(s) -1.18 4.14 0.06; Rh(s) -3.90 4.11 0.09; Rh(s) -3.89 1.35 0.15"}, "run_times": ["a search for a fragment's poses with the learned potential PET-MAD (142 atoms): 1,958 s on 16 vCPUs (AMD EPYC).", "relaxations with a learned potential, and not DFT (142 atoms): 44 s on one shared H100.", "rev-vdW-DF2 relaxation of a slab, 5 runs (125 to 142 atoms): 209 to 2,736 s each on 16 vCPUs (AMD EPYC, Intel Xeon).", "a run of the DFT code that needed more memory, 3 runs (125 to 142 atoms): 384 to 912 s each on 16 vCPUs (AMD EPYC, Intel Xeon).", "rev-vdW-DF2 single point on a slab, with a search for lower electronic states, 3 runs (125 to 142 atoms): 410 to 1,073 s each on 32 vCPUs (AMD EPYC, Intel Xeon).", "r²SCAN+rVV10 single point on a slab, with a search for lower electronic states, 2 runs (125 to 142 atoms): 561 to 711 s each on 16 vCPUs (Intel Xeon).", "optB88-vdW single point on a slab, with a search for lower electronic states, 2 runs (125 to 142 atoms): 151 to 182 s each on 16 vCPUs (AMD EPYC).", "RPBE single point on a slab, with a search for lower electronic states, 2 runs (125 to 142 atoms): 186 to 285 s each on 16 vCPUs (Intel Xeon).", "rev-vdW-DF2 single point on a slab, with a search for lower electronic states (125 atoms): 210 s on 16 vCPUs (Intel Xeon).", "rev-vdW-DF2 force constants of an adsorbate by finite differences in the DFT code, 3 runs (142 atoms): 1,312 to 4,310 s each on 16 vCPUs (AMD EPYC, Intel Xeon)."]}